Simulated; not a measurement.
{"formula": "Ti3NbPd12", "space_group": "P4/mmm", "property": "orbital make-up of the electronic states", "method": {"name": "r²SCAN, with Löwdin's projections of the states", "program": "our DFT code", "known_error": "In our tests on 61 crystals, our DFT code and VASP agreed within 0.05 eV on a centre and 1 point on a share nine times in ten, but another choice of orbitals often changes a share by 10 to 60% of itself, and typically moves a centre by 0.1 eV, or by 0.3 for an early metal's d and 0.7 for a metal's p."}, "notes": ["Our DFT code projects the states on free atoms' orbitals, made orthogonal by Löwdin's method, and our own script averages over energy, so counts and shares are approximate.", "A shell's centre is the mean energy of the middle 80% of its filled states, over all its element's atoms, and its marks are the means around their 10% and 90% points. Its count includes its share of the bonds, so a formally empty shell has one too.", "Energies are from the Fermi level, and states are counted down to −12 eV, or −17 for Ti 3d and Nb 4d. A shell may have gaps between its marks, so its centre is a mean and needn't be a level. Weight in a distant band can pull a mark far out, and the centre too.", "Densities of states are of both spins, and are converged to about 5%, except beside narrow peaks and in dips. Those at the Fermi level are averaged over about 0.1 eV, so beside a steep edge they take in its tail.", "The rest of the states lies in shells that aren't named, such as most elements' outer s, or in no orbital, as between the atoms. Most metals' empty p shells aren't projected on, so their neighbours' counts and shares take in part of that weight."], "caution": "The crystal's structure or ground state is in some doubt; see the notes after the results.", "structure": {"cell": {"a": 3.909, "c": 15.625}, "sites": [["Ti", "1a", 0, 0, 0], ["Ti", "2g", 0, 0, 0.2461], ["Nb", "1b", 0, 0, 0.5], ["Pd", "1c", 0.5, 0.5, 0], ["Pd", "1d", 0.5, 0.5, 0.5], ["Pd", "2h", 0.5, 0.5, 0.2493], ["Pd", "4i", 0, 0.5, 0.1244], ["Pd", "4i", 0, 0.5, 0.3736]], "relaxed_in": "r²SCAN", "starting_structure": "a calculated one from the Alexandria database"}, "values": {"filled_shells": {"Ti 3d": {"electrons_per_atom": 2.6, "centre_eV": -3.02, "lower_mark_eV": -5.6, "upper_mark_eV": -0.6}, "Nb 4d": {"electrons_per_atom": 4.0, "centre_eV": -3.56, "lower_mark_eV": -6.0, "upper_mark_eV": -0.6}, "Pd 4d": {"electrons_per_atom": 9.3, "centre_eV": -3.87, "lower_mark_eV": -5.7, "upper_mark_eV": -1.9}}, "states_at_the_fermi_level_per_eV_per_atom": 0.59, "mean_states_per_eV_per_atom_in_ranges_from_the_fermi_level": {"−1.5 to 0 eV": 0.47, "−0.3 to 0 eV": 0.31, "0 to 0.3 eV": 1.15, "0 to 1.5 eV": 1.38}, "shares_at_the_fermi_level_percent": {"Ti 3d": 50, "Nb 4d": 22, "Pd 4d": 20, "the rest": 8}, "states_at_the_fermi_level_per_eV_per_atom_of_its_element": {"Ti 3d": 1.57, "Nb 4d": 2.1, "Pd 4d": 0.15}}, "ground_state": {"method": "r²SCAN", "program": "our DFT code", "energy_above_hull_meV_per_atom": 42, "magnetic_order": "antiferromagnetic"}, "notes_on_the_results": {"notes": ["Within 1.5 eV of the Fermi level the density of states, per eV and atom and averaged over about 0.1 eV, is highest (2.17) at +0.45 eV. It stays above half of that from +0.12 to +1.03 eV. Within 1.5 eV of the Fermi level it is lowest (0.093) at −0.55 eV.", "The remaining notes are on the crystal's structure and ground state.", "DFT often gives a metal weak moments that the real one lacks, so this one's may not be real."]}, "run_times": {"this_property": ["Our DFT code, r²SCAN single point with density of states (32 atoms, 147 k-points, 720-point k-mesh for the density of states, spin-polarised): 2.7 min on 16 vCPUs (AMD EPYC)."]}}